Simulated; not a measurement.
{"formula": "Pd4Ag2Au3", "space_group": "C2/m", "property": "relaxed structure and formation energy", "method": {"name": "r²SCAN", "program": "dft", "known_error": "On alloys and other crystals with few anions or none in our tests, it missed measured formation enthalpies by 0.05 eV per atom and volumes by 1.5% on average. Its competing phases and elements may have used any of our builds. Put on one zero, their energies agreed within 0.13 meV per atom in nine of ten, but about one magnetic run in fifty ended in another state."}, "notes": ["A learned potential took the relaxation's first steps, and DFT finished it. No distortion of lower symmetry was looked for, except any that an order of spins or orbitals brings, so the crystal may be unstable against one.", "The values with spin–orbit coupling rest on a further run, with no atom moved. All the others leave it out.", "The hull is built from a list of measured and predicted phases of these elements, in the same method. Most of those were relaxed by a learned potential and then loosely by DFT, which in a few left the potential's cell as it was.", "In our tests the cohesive energies of 22 transition metals missed by 0.4 eV per atom on average, and a compound carries its elements' errors in proportion.", "The states at the Fermi level are averaged over about 0.1 eV.", "A label such as Pd1 counts that element's sites, in the structure's order.", "The formation energy is relative to fcc Pd (ferromagnetic in r²SCAN, unlike the real metal; the moments lower that metal by about 10 meV per Pd atom), fcc Ag and fcc Au.", "Our list of phases has no other structure of this formula, so none was compared."], "values": {"formation_energy_eV_per_atom": -0.11, "energy_above_hull_meV_per_atom": 4, "cohesive_energy_eV_per_atom": 3.71, "band_gap_eV": 0.0, "states_at_fermi_level_per_eV_per_atom": 0.41, "unenhanced_sommerfeld_coefficient_mJ_per_K2_per_mol_of_atoms": 0.97, "density_g_per_cm3": 14.01, "volume_Å3_per_atom": 16.23, "magnetic_order": "none", "formation_energy_with_spin_orbit_eV_per_atom": -0.113, "band_gap_with_spin_orbit_eV": 0.0, "states_at_fermi_level_with_spin_orbit_per_eV_per_atom": 0.42, "dimensions_of_bonding": 3, "is_polar": false, "nearest_neighbours_Å": {"Pd–Au": 2.8, "Ag–Au": 2.84}, "neighbours": {"Pd1": "4 Au (1 at 2.80, 2 at 2.83 and 1 at 2.85 Å), 5 Pd (2 at 2.80, 1 at 2.82 and 2 at 2.83 Å) and 3 Ag (2 at 2.84 and 1 at 2.88 Å) [cuboctahedron]", "Pd2": "6 Au (2 at 2.81, 2 at 2.84 and 2 at 2.87 Å), 4 Pd (1 at 2.82, 2 at 2.83 and 1 at 2.86 Å) and 2 Ag at 2.84 and 2.86 Å [cuboctahedron]", "Ag": "5 Au (3 at 2.84 and 2 at 2.86 Å), 5 Pd (3 at 2.84, 1 at 2.86 and 1 at 2.88 Å) and 2 Ag at 2.85 Å [cuboctahedron]", "Au1": "6 Pd (4 at 2.84 and 2 at 2.85 Å), 4 Ag at 2.84 Å and 2 Au at 2.89 Å [cuboctahedron]", "Au2": "7 Pd at 2.80 to 2.87 Å, 2 Au at 2.84 and 2.89 Å and 3 Ag (1 at 2.84 and 2 at 2.86 Å) [cuboctahedron]"}, "lowest_mixture_of_other_formulas": [{"formula": "Pd5Ag2Au4", "space_group": "P-1", "share_of_atoms": 0.733, "formation_energy_eV_per_atom": -0.114, "structure_is_from": "Alexandria"}, {"formula": "Pd3Ag3Au2", "space_group": "Pmmm", "share_of_atoms": 0.178, "formation_energy_eV_per_atom": -0.113, "structure_is_from": "Alexandria"}, {"formula": "Pd2AgAu", "space_group": "Imma", "share_of_atoms": 0.089, "formation_energy_eV_per_atom": -0.104, "structure_is_by_analogy": true}], "energy_above_that_mixture_meV_per_atom": 4}, "structure": {"cell": {"a": 12.134, "b": 4.004, "c": 6.351, "beta": 108.79}, "sites": [["Pd", "4i", 0.2222, 0, 0.337], ["Pd", "4i", 0.4432, 0, 0.6652], ["Ag", "4i", 0.3336, 0, 0.999], ["Au", "2a", 0, 0, 0], ["Au", "4i", 0.1123, 0, 0.662]], "relaxed_in": "r²SCAN", "before_relaxation": {"source": "a calculated one from the Open Quantum Materials Database", "space_group": "C2/m", "cell": {"a": 12.205, "b": 4.042, "c": 6.404, "beta": 108.68}, "sites": [["Pd", "4i", 0.222, 0, 0.3374], ["Pd", "4i", 0.443, 0, 0.6647], ["Ag", "4i", 0.3337, 0, 0.9993], ["Au", "2a", 0, 0, 0], ["Au", "4i", 0.1122, 0, 0.662]]}}, "notes_on_the_results": {"notes": ["The relaxed crystal is itself among the listed phases, one from OQMD.", "No lower state came from starting with parallel spins."]}, "run_times": {"relaxation_and_ground_state": ["The learned potential PET-MAD, first guess at the structure, which DFT may not use (9 atoms): 12 s on 4 vCPUs (AMD EPYC).", "r²SCAN single point, 2 runs (9 atoms): 13 s (225 k-points, light settings) and 16 s (72 k-points, spin-polarised) on 4 vCPUs (AMD EPYC).", "r²SCAN single point, 3 runs (9 atoms): from 10 s to 13 s (both of those: 225 k-points, spin-polarised, light settings) on 16 vCPUs (AMD EPYC), summing to 36 s.", "r²SCAN relaxation, 2 runs (9 atoms): 12 s (270 k-points, 5 steps) and 18 s (640 k-points, 4 steps) on 16 vCPUs (AMD EPYC).", "r²SCAN single point with band energies (9 atoms, 360 k-points, bands at 463 k-points): 28 s on 16 vCPUs (AMD EPYC).", "r²SCAN single point with density of states (9 atoms, 135 k-points, 1,080-point k-mesh for the density of states): 12 s on 16 vCPUs (AMD EPYC).", "r²SCAN+SOC single point with density of states (9 atoms, 135 k-points, 1,080-point k-mesh for the density of states): 41 s on 16 vCPUs (AMD EPYC).", "Together these used 42 vCPU-minutes."]}}